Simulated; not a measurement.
{"formula": "Tl2MnI2Br2", "space_group": "C2/m", "property": "relaxed structure and formation energy", "method": {"name": "r²SCAN+U+rVV10 (U = 1.7 eV on Mn)", "program": "our DFT code", "known_error": "On oxides and halides with a U in our tests, it missed measured formation enthalpies by 0.03 eV per atom and volumes by 2% on average. Its competing phases and elements may have used any of our builds. Put on one zero, their energies agreed within 0.13 meV per atom in nine of ten, but about one magnetic run in fifty ended in another state."}, "notes": ["A learned potential took the relaxation's first steps, and DFT finished it. No distortion of lower symmetry was looked for, except any that an order of spins or orbitals brings, so the crystal may be unstable against one.", "The values with spin–orbit coupling rest on a further run, with no atom moved and the spins started along c. All the others leave it out. In our tests on six compounds, our DFT code and VASP differed by 0.01 eV per atom on average in the coupling's effect on the formation energy.", "The hull is built from a list of measured and predicted phases of these elements, in the same method. Most of those were relaxed by a learned potential and then loosely by DFT, which in a few left the potential's cell as it was.", "The energies of the metals with a U, and of O₂, F₂ and Cl₂, each have a shift that is fitted to measured formation enthalpies.", "Our list of phases has no other structure of this formula, so none was compared.", "Its gap is called direct or indirect in the zone of the magnetic cell, which is twice as large as the crystal's primitive cell and folds its bands.", "In our tests on five chlorides and bromides, the gap in r²SCAN with a U was up to 1.5 eV too narrow.", "With spin–orbit coupling a gap in r²SCAN+U+rVV10 is usually too narrow, so it needn't be nearer the real one than the gap without.", "r²SCAN+U+rVV10 can choose the wrong magnetic order, or give one to a crystal that really has none."], "structure": {"cell": {"a": 15.901, "b": 4.323, "c": 8.271, "beta": 120.97}, "sites": [["Tl", "4i", 0.1438, 0, 0.6922], ["Mn", "2a", 0, 0, 0], ["I", "4i", 0.4683, 0, 0.7267], ["Br", "4i", 0.1872, 0, 0.1199]], "relaxed_in": "r²SCAN+U+rVV10 (U = 1.7 eV on Mn)", "before_relaxation": {"source": "a calculated one from the Alexandria database", "space_group": "C2/m", "cell": {"a": 16.293, "b": 4.359, "c": 8.302, "beta": 119.92}, "sites": [["Tl", "4i", 0.149, 0, 0.6992], ["Mn", "2a", 0, 0, 0], ["I", "4i", 0.4747, 0, 0.7331], ["Br", "4i", 0.182, 0, 0.1229]]}}, "values": {"formation_energy_eV_per_atom": -0.898, "energy_above_hull_meV_per_atom": 56, "band_gap_eV": 2.9, "gap_is_direct": false, "least_direct_gap_eV": 2.94, "density_g_per_cm3": 5.98, "volume_Å3_per_atom": 34.82, "magnetic_order": "antiferromagnetic", "kind_of_order_is_decided_in_this_method": true, "net_moment_μB_per_formula_unit": 0.0, "formation_energy_with_spin_orbit_eV_per_atom": -0.844, "band_gap_with_spin_orbit_eV": 2.66, "dimensions_of_bonding": 2, "is_polar": false, "nearest_neighbours_Å": {"Mn–Br": 2.61, "Mn–I": 2.98, "Tl–Br": 3.16}, "neighbours": {"Tl": "3 Br (2 at 3.16 and 1 at 3.24 Å) and 4 I (2 at 3.66 and 2 at 3.67 Å)", "Mn": "2 Br at 2.61 Å (180° apart) and 4 I at 2.98 Å [MnBr₂I₄ octahedron, angles 87 to 93°]", "I": "2 Mn at 2.98 Å (93° apart) and 4 Tl (2 at 3.66 and 2 at 3.67 Å)", "Br": "1 Mn at 2.61 Å and 3 Tl (2 at 3.16 and 1 at 3.24 Å)"}, "lowest_mixture_of_other_formulas": [{"formula": "Tl4MnI6", "space_group": "P4/mnc", "share_of_atoms": 0.524, "formation_energy_eV_per_atom": -0.768, "structure_is_by_analogy": true}, {"formula": "TlMnBr3", "space_group": "Pnma", "share_of_atoms": 0.476, "formation_energy_eV_per_atom": -1.159, "structure_is_by_analogy": true}], "energy_above_that_mixture_meV_per_atom": 56}, "notes_on_the_results": {"notes": ["Through its 4 I and 3 Br, Tl shares faces with 3 Tl and 1 Mn, edges with 4 Tl and 1 Mn, and corners with 6 Mn. Through its 4 I and 2 Br, Mn shares faces with 2 Tl, edges with 2 Tl and 2 Mn, and corners with 12 Tl.", "The strongest bonds, judged by their lengths, form layers, and the shortest contact between those is Tl–I at 3.67 Å.", "The formation energy is relative to hcp Tl, Mn's fitted energy, solid I₂ and solid Br₂.", "Occupations of the d shells' natural orbitals, out of 1 for each spin, with U = 1.7 eV on Mn: Mn, majority 1.00 × 4, 0.99 and minority 0.11, 0.09, 0.03 × 2, 0.02."]}, "run_times": {"relaxation_and_ground_state": ["The learned potential PET-OMat, first guess at the structure, which DFT may not use (7 atoms): 6 s on 4 vCPUs (AMD EPYC).", "Our DFT code, r²SCAN+U+rVV10 single point, 7 runs (spin-polarised): from 11 s (7 atoms, 36 k-points, light settings) to 26 s (14 atoms, 24 k-points, light settings) on 4 vCPUs (Intel Xeon), summing to 2.1 min.", "Our DFT code, r²SCAN+U+rVV10 single point, 3 runs (14 atoms, spin-polarised, light settings): from 5 s to 6 s (both of those: 18 k-points) on 16 vCPUs (Intel Xeon), summing to 16 s.", "Our DFT code, r²SCAN+U+rVV10 relaxation, 4 runs (spin-polarised): from 14 s (7 atoms, 192 k-points, 2 steps) to 43 s (14 atoms, 96 k-points, 3 steps) on 16 vCPUs (Intel Xeon), summing to 96 s.", "Our DFT code, r²SCAN+U+rVV10 single point with band energies, 5 runs (14 atoms, spin-polarised): from 11 s (18 k-points, bands at 14 k-points) to 96 s (96 k-points, bands at 93 k-points) on 16 vCPUs (Intel Xeon), summing to 3.7 min.", "Our DFT code, r²SCAN+U+rVV10+SOC single point with band energies, 2 runs (14 atoms, 18 k-points): 44 s (bands at 14 k-points) and 58 s (with a search for the band edges over many further k-points) on 16 vCPUs (Intel Xeon).", "Together these used 2.1 vCPU-hours."]}}